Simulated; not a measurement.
{"formula": "Bi2Ga2Al2O9", "space_group": "Pbam", "property": "electronic permittivity and Born charges", "method": {"name": "HSE06 perturbation theory, with the ions held, on the structure from r²SCAN", "program": "dft", "known_error": "In our tests of HSE06 on 19 crystals without moments, the electronic permittivity was typically 2% from the measured one, and at worst 35% too low."}, "notes": ["The indices and the reflectance, at normal incidence, hold well below the gap and above the vibrations, and the polarisability is by Clausius and Mossotti's relation. A single permittivity is a mean over directions, and the single index and the reflectance follow from the mean electronic permittivity. The principal indices are listed lowest first, and the birefringence is their spread.", "Tensors have x along a and y in the plane of a and b, and a Born tensor is that of the atom at its site's listed position, with a row for each direction of the field. An element's sites are numbered in the structure's order.", "The values leave out spin–orbit coupling.", "The remaining notes are on the crystal's structure and ground state.", "With spin–orbit coupling a gap in r²SCAN is usually too narrow, so it needn't be nearer the real one than the gap without."], "caution": "Some of these results are doubtful; see the notes after them.", "structure": {"cell": {"a": 7.866, "b": 8.198, "c": 5.763}, "sites": [["Bi", "4g", 0.1695, 0.3347, 0], ["Ga", "4h", 0.1527, 0.6648, 0.5], ["Al", "4e", 0, 0, 0.2578], ["O", "2d", 0, 0.5, 0.5], ["O", "4g", 0.1407, 0.0715, 0], ["O", "4h", 0.1284, 0.0893, 0.5], ["O", "8i", 0.1294, 0.8001, 0.2438]], "relaxed_in": "r²SCAN", "starting_structure": "a calculated one from the Materials Project"}, "values": {"electronic_permittivity": 3.98, "refractive_index": 1.99, "principal_refractive_indices": [1.95, 2.007, 2.025], "birefringence": 0.075, "reflectance_below_the_gap": 0.11, "electronic_polarisability_Å3_per_formula_unit": 22.1, "electronic_permittivity_tensor": [[4.03, 0, 0], [0, 4.1, 0], [0, 0, 3.8]], "born_charges_e": [{"site": "Bi", "mean": 3.98, "tensor": [[4.17, 0.76, 0], [0.95, 4.56, 0], [0, 0, 3.23]]}, {"site": "Ga", "mean": 3.04, "tensor": [[2.86, 0.24, 0], [0.05, 3.03, 0], [0, 0, 3.24]]}, {"site": "Al", "mean": 3.03, "tensor": [[3.04, -0.26, 0], [0.01, 2.92, 0], [0, 0, 3.13]]}, {"site": "O1", "mean": -2.26, "tensor": [[-2.32, -0.84, 0], [-0.69, -2.42, 0], [0, 0, -2.05]]}, {"site": "O2", "mean": -2.41, "tensor": [[-1.93, -0.06, 0], [0.41, -3.7, 0], [0, 0, -1.62]]}, {"site": "O3", "mean": -2.08, "tensor": [[-2.38, -0.31, 0], [-0.39, -1.65, 0], [0, 0, -2.2]]}, {"site": "O4", "mean": -2.22, "tensor": [[-2.3, -0.06, 0.42], [0.11, -1.98, 0.42], [0.59, 0.42, -2.38]]}]}, "ground_state": {"method": "r²SCAN", "program": "dft", "energy_above_hull_meV_per_atom": 0, "magnetic_order": "none"}, "notes_on_the_results": {"notes": ["Those differ slightly, which adds to the error of any difference between the runs, and can by itself fail a check.", "The field's k-mesh was a little too coarse. So HSE06's response is corrected by two thirds of the change that r²SCAN shows from that mesh to a converged one, since HSE06's electronic permittivity changed by about that share in our tests. Uncorrected, the mean electronic permittivity is 3.93.", "The structure's stability wasn't tested in HSE06. In r²SCAN a vibration at Γ is imaginary, at 38i cm⁻¹.", "The remaining notes are on the crystal's structure and ground state.", "Learned potentials relaxed some other structures of this formula and put them higher, and DFT didn't calculate them, so one may still be lower.", "Without spin–orbit coupling, a wide gap in r²SCAN of an oxide of Bi is typically within about 10% of the measured edge of absorption."]}, "run_times": {"this_property": ["HSE06 single point (30 atoms, 8 k-points): 23 s on 16 vCPUs (Intel Xeon).", "HSE06 DFPT permittivity and Born charges with their ground state (30 atoms, 8 k-points): 11 min on 16 vCPUs (Intel Xeon).", "r²SCAN DFPT permittivity and Born charges with their ground state (30 atoms, 8 k-points): 56 s on 16 vCPUs (Intel Xeon).", "r²SCAN DFPT permittivity and Born charges with their ground state (30 atoms, 24 k-points, further k-points of its own for the field's response): 23 s on 16 vCPUs (Intel Xeon).", "Together these used 3.3 vCPU-hours."]}}